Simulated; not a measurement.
{"formula": "Rb2ZrF6", "space_group": "P-3m1", "property": "relaxed structure and ground state", "method": {"name": "RPBE", "program": "dft", "in_general": "The crystal is relaxed with density functional theory in a plane-wave PAW code, using RPBE, a GGA functional, with spin. DFT starts from a learned potential's guess (PET-MAD or PET-OMat) where that lies near the starting structure, and from the starting structure too where the guess goes far. A few collinear magnetic orders are tried wherever a moment survives, and the relaxation keeps the starting symmetry unless such an order lowers it. All this is at 0 K, for perfectly ordered crystals, without zero-point energy, spin–orbit coupling, a Hubbard U or long-range dispersion forces."}, "values": {"volume_Å3_per_atom": 20.83, "density_g_per_cm3": 3.33, "formation_energy_eV_per_atom": -3.335, "band_gap_eV": 6.89, "least_direct_gap_eV": 6.91, "magnetic_order": "none"}, "structure": {"cell": {"a": 6.451, "c": 5.2}, "sites": [["Rb", "2d", "1/3", "2/3", 0.3172], ["Zr", "1a", 0, 0, 0], ["F", "6i", 0.1522, 0.8478, 0.7821]], "relaxed_in": "RPBE", "starting_structure": "a measured one from the Crystallography Open Database", "before_relaxation": {"space_group": "P-3m1", "cell": {"a": 6.16, "c": 4.82}, "sites": [["Rb", "2d", "1/3", "2/3", 0.309], ["Zr", "1a", 0, 0, 0], ["F", "6i", 0.167, 0.833, 0.794]]}}, "measured": ["Measured at an unlisted temperature: a = 6.160 Å and c = 4.820 Å (Bode and Teufer, Zeitschrift für anorganische und allgemeine Chemie 283, 18, 1956; COD 1534286). The relaxed volume is 18.3% larger. In the measured cell, the relaxed fractional coordinates put every atom within 0.17 Å of its measured place. One Rb atom's nearest neighbours in the measured crystal include F at 3.05 Å, and in the relaxed one those two lie 3.44 Å apart."], "notes_on_the_results": {"notes": ["Relaxed Rb₂ZrF₆: space group P-3m1, 9 atoms in the primitive cell, 20.83 Å³ per atom, 3.33 g/cm³", "Neighbours: Rb has 12 F (3 at 3.15, 6 at 3.27 and 3 at 3.44 Å) [RbF₁₂ anticuboctahedron]. Zr has 6 F at 2.04 Å [ZrF₆ octahedron]. F has 1 Zr at 2.04 Å and 4 Rb (1 at 3.15, 2 at 3.27 and 1 at 3.44 Å).", "Formation energy: −3.335 eV per atom, from bcc Rb (space group Im-3m), hcp Zr (space group P6_3/mmc) and F₂ molecules.", "Magnetism: no moments survive from a start with parallel spins.", "Band gap (RPBE): 6.89 eV, indirect, from a point near k = (0, 0.17, 0.29) to Γ. The least direct gap is 6.91 eV, at Γ. Here k is in the reciprocal axes of the conventional cell."]}, "run_times": {"this_calculation": ["RPBE single point, 2 runs (9 atoms): 3 s (80 k-points, spin-polarised) and 5 s (243 k-points) on 4 vCPUs.", "RPBE relaxation, 2 runs (9 atoms): 5 s (60 k-points, 2 steps) and 22 s (80 k-points, 10 steps) on 4 vCPUs (Intel Xeon).", "RPBE single point with band energies, 2 runs (9 atoms, 60 k-points): 6 s (bands at 33 k-points) and 7 s (bands at 52 k-points) on 4 vCPUs (Intel Xeon).", "Together these used 3.2 vCPU-minutes."]}}